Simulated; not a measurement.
{"formula": "MnGeO4", "space_group": "Cmmm", "property": "refractive index and optical absorption", "method": {"name": "r²SCAN+U by independent particles, moved to HSE06's gap, without excitons, local fields, phonons or spin–orbit coupling", "program": "dft", "known_error": "We have no test on magnets, and in our tests on 54 other crystals with direct gaps over 1.2 eV, it missed the refractive index measured below the gap by 3% on average."}, "notes": ["The onsets share the error of HSE06's gap. In our tests on 44 magnetic insulators of 3d metals, HSE06 missed the measured gap, mostly an edge of absorption, by 0.7 eV on average, and was usually too wide.", "The remaining notes are on the crystal's structure and ground state.", "In our tests on oxides, the gap in r²SCAN with a U missed measured ones by 0.5 eV on average, and was about as often too wide as too narrow.", "r²SCAN+U can choose the wrong magnetic order, or give one to a crystal that really has none."], "caution": "Some of these results are doubtful; see the notes after them.", "structure": {"cell": {"a": 6.216, "b": 6.245, "c": 2.875}, "sites": [["Mn", "2a", 0, 0, 0], ["Ge", "2c", 0.5, 0, 0.5], ["O", "4g", 0.3064, 0, 0], ["O", "4j", 0, 0.1948, 0.5]], "relaxed_in": "r²SCAN+U (U = 1.7 eV on Mn)", "starting_structure": "a guess, made by putting other elements into another crystal's structure, and relaxing or resizing it with learned potentials"}, "values": {"refractive_index_at_long_wavelengths": 2.37, "electronic_permittivity": 5.62, "refractive_index_at_589_nm": 2.5, "refractive_index_at_589_nm_by_polarisation": {"along a": 2.51, "along b": 2.38, "along c": 2.6}, "birefringence_at_long_wavelengths": 0.191, "birefringence_at_589_nm": 0.215, "abbe_number": null, "onset_of_direct_absorption_at_1_per_μm_eV": 3.12, "onset_above_band_gap_eV": 0.96, "onset_of_direct_absorption_at_10_per_μm_eV": 3.52, "direct_absorption_at_589_nm_per_μm": 0, "efficiency_of_an_ideal_solar_cell_0.5_μm_thick_by_direct_absorption_percent": 3.1}, "ground_state": {"method": "r²SCAN+U", "program": "dft", "energy_above_hull_meV_per_atom": 0, "magnetic_order": "antiferromagnetic"}, "notes_on_the_results": {"notes": ["Every transition is moved up by 1.15 eV, which makes the least direct gap 2.16 eV, as in HSE06. That is also its band gap.", "The transition across r²SCAN+U's least direct gap is forbidden or nearly so: its Kane energy 2|p|²/m is under 0.01 eV. The first transition at that point whose mean Kane energy is 1 eV or more lies 2.16 eV higher.", "Direct absorption that is under 1 per μm, but can still matter in a thick piece, begins at the least direct gap of 2.16 eV.", "Some polarisation reaches 1 per μm at 2.86 eV, and at 3.71 eV all of them do, a spread of 0.85 eV. By axis, it is first reached at 2.86 eV along a, 3.71 eV along b and 3.57 eV along c.", "Up to 9 eV, the mean ε₂, smoothed, has a peak of 10 at 5.1 eV.", "The mean index rises by 0.1121 from 656 to 486 nm, for an Abbe number of 13.4, which doesn't count, since the crystal absorbs at or near those wavelengths.", "Sunlight (AM1.5G) offers 11.4 mA/cm² above the band gap of 2.16 eV, of which a film 500 nm thick on a mirror, with no reflection at its front, absorbs 1.9. With only the radiative loss of a perfect absorber with that gap, a film's efficiency would be 3.1%. That is as uncertain as the absorption near the edge.", "The shift exceeds the gap that it corrects, so the strength of the absorption near the edge is uncertain. Where that absorption is strong, the index is uncertain too, even at long wavelengths. In a magnet one shift for all transitions is crude, and those within an ion's own shell, which colour many such crystals, are missing."]}, "run_times": {"this_property": ["HSE06 single point with band energies (12 atoms, 72 k-points, bands at 1 k-point, spin-polarised): 22 s on 16 vCPUs (AMD EPYC).", "r²SCAN+U single point with independent-particle optics, 2 runs (12 atoms, 330 k-points, spin-polarised): 34 s (1 k-point for the optics, 25 empty bands) and 15 min (39 empty bands) on 4 vCPUs (AMD EPYC).", "Together these used 67 vCPU-minutes."]}}